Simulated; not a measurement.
{"formula": "K2PbCl4", "space_group": "Pbam", "property": "relaxed structure and formation energy", "method": {"name": "r²SCAN+rVV10", "program": "dft"}, "notes": ["A learned potential took the relaxation's first steps, and DFT finished it. No distortion of lower symmetry was looked for, except any that an order of spins or orbitals brings, so the crystal may be unstable against one.", "The values with spin–orbit coupling rest on a further run, with no atom moved. All the others leave it out. In our tests on four compounds of Pb, formation energies lay 0.12 eV per atom below measured enthalpies on average without the coupling, and 0.03 below with it.", "The hull is built from a list of measured and predicted phases of these elements, in the same method. Most of those were relaxed by a learned potential and then loosely by DFT, which in a few left the potential's cell as it was.", "Without spin–orbit coupling, which lowers free atoms of Tl, Pb, Bi and Po, the cohesive energy is too high.", "A label such as Cl1 counts that element's sites, in the structure's order.", "The formation energy is relative to bcc K, fcc Pb and Cl₂ molecules.", "Our list of phases has no other structure of this formula, so none was compared.", "Without spin–orbit coupling, the gap in r²SCAN+rVV10 of a halide of Tl or Pb is typically about 10% too narrow.", "With spin–orbit coupling a gap in r²SCAN+rVV10 is usually too narrow, so it needn't be nearer the real one than the gap without."], "values": {"formation_energy_eV_per_atom": -1.935, "energy_above_hull_meV_per_atom": 14, "cohesive_energy_eV_per_atom": 3.39, "band_gap_eV": 3.65, "gap_is_direct": false, "least_direct_gap_eV": 4.08, "density_g_per_cm3": 3.32, "volume_Å3_per_atom": 30.52, "magnetic_order": "none", "formation_energy_with_spin_orbit_eV_per_atom": -1.89, "band_gap_with_spin_orbit_eV": 3.19, "least_direct_gap_with_spin_orbit_eV": 3.55, "dimensions_of_bonding": 3, "is_polar": false, "nearest_neighbours_Å": {"Pb–Cl": 2.85, "K–Cl": 3.09}, "neighbours": {"K": "7 Cl at 3.09 to 3.54 Å", "Pb": "6 Cl (2 at 2.85 and 4 at 2.93 Å) [PbCl₆ octahedron, angles 82 to 98°]", "Cl1": "2 Pb at 2.93 Å and 3 K (1 at 3.18, 1 at 3.22 and 1 at 3.54 Å)", "Cl2": "1 Pb at 2.85 Å and 4 K (2 at 3.09 and 2 at 3.10 Å)"}, "lowest_mixture_of_other_formulas": [{"formula": "K3PbCl5", "space_group": "Pnma", "share_of_atoms": 0.771, "formation_energy_eV_per_atom": -2.026, "structure_is_by_analogy": true}, {"formula": "KPb2Cl5", "space_group": "P2_1/c", "share_of_atoms": 0.229, "formation_energy_eV_per_atom": -1.688, "structure_is_from": "the Materials Project"}], "energy_above_that_mixture_meV_per_atom": 14}, "structure": {"cell": {"a": 7.739, "b": 12.482, "c": 4.423}, "sites": [["K", "4g", 0.0838, 0.3157, 0], ["Pb", "2b", 0, 0, 0.5], ["Cl", "4g", 0.2361, 0.0486, 0], ["Cl", "4h", 0.14, 0.7892, 0.5]], "relaxed_in": "r²SCAN+rVV10", "before_relaxation": {"source": "a calculated one from the Alexandria database", "space_group": "Pbam", "cell": {"a": 7.849, "b": 13.14, "c": 4.46}, "sites": [["K", "4g", 0.0802, 0.3175, 0], ["Pb", "2b", 0, 0, 0.5], ["Cl", "4g", 0.2366, 0.0449, 0], ["Cl", "4h", 0.1358, 0.7958, 0.5]]}}, "notes_on_the_results": {"notes": ["Through its 6 Cl, Pb shares edges with 2 Pb. That count leaves out K.", "The relaxed crystal is itself among the listed phases, one from Alexandria.", "No moments survive from a start with parallel spins.", "The band gap is indirect, from the zone-boundary point k = (0, 0, 0.5) to the zone-boundary point k = (0.5, 0.5, 0). The least direct gap lies at the zone-boundary point k = (0.5, 0.5, 0). Here k is in the reciprocal axes of the conventional cell."], "on_the_method": {"known_error": "On compounds with a large volume per atom in our tests, it missed measured formation enthalpies by 0.06 eV per atom and volumes by 1.7% on average. Its competing phases and elements may have used any of our builds. Put on one zero, their energies agreed within 0.13 meV per atom in nine of ten, but about one magnetic run in fifty ended in another state."}}, "run_times": {"relaxation_and_ground_state": ["The learned potential PET-MAD, first guess at the structure, which DFT may not use (14 atoms): 10 s on 4 vCPUs (Intel Xeon).", "r²SCAN+rVV10 single point, 3 runs (14 atoms): from 12 s (16 k-points) to 22 s (30 k-points, spin-polarised) on 4 vCPUs (Intel Xeon), summing to 54 s.", "r²SCAN+rVV10 relaxation (14 atoms, 30 k-points, 5 steps): 60 s on 4 vCPUs (Intel Xeon Platinum 8259CL).", "r²SCAN+rVV10 single point with band energies, 2 runs (14 atoms, 30 k-points): 18 s (bands at 28 k-points) and 21 s (bands at 50 k-points) on 4 vCPUs (Intel Xeon 6975P-C).", "r²SCAN+rVV10+SOC single point with band energies (14 atoms, 16 k-points, bands at 13 k-points): 48 s on 4 vCPUs (AMD EPYC 7R32).", "r²SCAN+rVV10+SOC single point with band energies (14 atoms, 16 k-points, with a search for the band edges over many further k-points): 12 s on 16 vCPUs (Intel Xeon 6975P-C).", "Together these used 17 vCPU-minutes."]}}